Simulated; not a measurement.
{"formula": "CrV3O9", "space_group": "C2/c", "property": "band gap and magnetic moments under pressure", "method": {"name": "r²SCAN+U (U = 1 eV on Cr and 1 eV on V), from cells of slightly less and more volume with the shape and atoms relaxed, at 0 K", "program": "dft", "known_error": "In our tests of r²SCAN on nine mostly stiff crystals without moments, the gap's dE/d ln V was on average 1.0 eV from the measured one and its dE/dP 7 meV per GPa, though a soft crystal's error per GPa can be many times that, and those tests say nothing of a magnet's slopes."}, "notes": ["The remaining notes are on the crystal's structure and ground state.", "In our tests on oxides, the gap in r²SCAN with a U missed measured ones by 0.5 eV on average, and was about as often too wide as too narrow.", "r²SCAN+U can choose the wrong magnetic order, or give one to a crystal that really has none."], "structure": {"cell": {"a": 13.934, "b": 6.939, "c": 9.947, "beta": 125.88}, "sites": [["Cr", "4c", 0.25, 0.25, 0], ["V", "4e", 0, 0.4809, 0.25], ["V", "8f", 0.1233, 0.1024, 0.1819], ["O", "4a", 0, 0, 0], ["O", "8f", 0.0745, 0.3309, 0.1967], ["O", "8f", 0.1003, 0.3832, 0.9093], ["O", "8f", 0.1645, 0.0346, 0.8443], ["O", "8f", 0.2339, 0.1266, 0.1638]], "relaxed_in": "r²SCAN+U (U = 1 eV on Cr and 1 eV on V)", "starting_structure": "a calculated one from the Alexandria database"}, "values": {"gap_slope_with_pressure_meV_per_GPa": -50.3, "gap_slope_with_log_volume_eV": 2.14, "least_direct_gap_slope_with_log_volume_eV": 2.0, "log_moment_slope_with_log_volume": 0.07, "hydrostatic_bulk_modulus_GPa": 42.5}, "ground_state": {"method": "r²SCAN+U", "program": "dft", "energy_above_hull_meV_per_atom": 16, "band_gap_eV": 1.93, "magnetic_order": "antiferromagnetic"}, "notes_on_the_results": {"notes": ["With 2% less and more volume (steps of 0.02 in ln V), and the shape and atoms relaxed, in the same magnetic order, the pressure changes by +0.86 and −0.84 GPa, which is a bulk modulus of 42.5 GPa. Each 1% of volume changes a by 0.43%, b by 0.13% and c by 0.45%, and the angles too.", "The r²SCAN+U gap changes by −44 meV when squeezed and by +41 meV when stretched, so dE/d ln V is 2.14 eV and dE/dP is −50.3 meV per GPa.", "The least direct gap changes by −39 meV when squeezed and by +41 meV when stretched, so its dE/d ln V is 2.00 eV and its dE/dP is −47.2 meV per GPa.", "The integral of the spin density's size, which is 0.24 μB per atom, changes by −0.13% when squeezed and by +0.15% when stretched, so d ln m/d ln V is 0.07."]}, "run_times": {"this_property": ["r²SCAN+U relaxation in a fixed cell, 7 runs (26 atoms, 108 k-points, spin-polarised): from 64 s (2 steps) to 2.2 min (5 steps) on 16 vCPUs, summing to 11 min.", "r²SCAN+U single point with band energies, 3 runs (26 atoms, 108 k-points, spin-polarised): from 48 s (bands at 77 k-points) to 52 s (bands at 46 k-points) on 16 vCPUs (AMD EPYC), summing to 2.5 min.", "Together these used 3.6 vCPU-hours."]}}